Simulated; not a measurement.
{"formula": "C16H10N4O4", "space_group": "P-1", "property": "spin–orbit splittings at the band edges", "method": {"name": "r²SCAN with spin–orbit coupling", "program": "dft", "known_error": "In our tests on 11 semiconductors with no atom heavier than tellurium, r²SCAN's split-off energies were typically 5% under the measured ones (in Carrier and Wei, arXiv:cond-mat/0403409), while its gaps are usually too narrow, and its spin splittings have had only one test against measurement (Sakano et al., arXiv:1205.3005)."}, "notes": ["The bands, and so the gap, were made self-consistent with spin–orbit coupling, with no atom moved.", "The crystal has an inversion, which with time reversal keeps every level twofold, so no band's spins are split.", "Coordinates of k are in the reciprocal axes of the conventional cell.", "The remaining notes are on the crystal's structure and ground state.", "In a crystal of molecules, the gap in r²SCAN+rVV10 was typically 35 to 45% narrower than by G₀W₀ in our tests."], "structure": {"cell": {"a": 7.864, "b": 9.942, "c": 10.54, "alpha": 108.08, "beta": 106.39, "gamma": 100.33}, "sites": [["C", "2i", 0.0148, 0.2859, 0.4235], ["C", "2i", 0.0796, 0.834, 0.824], ["C", "2i", 0.1882, 0.8973, 0.3293], ["C", "2i", 0.2078, 0.6386, 0.2336], ["C", "2i", 0.2138, 0.7736, 0.2197], ["C", "2i", 0.2214, 0.9543, 0.9554], ["C", "2i", 0.2203, 0.5229, 0.1254], ["C", "2i", 0.24, 0.5497, 0.0075], ["C", "2i", 0.2379, 0.7899, 0.0975], ["C", "2i", 0.2599, 0.4366, 0.8937], ["C", "2i", 0.29, 0.0921, 0.9531], ["C", "2i", 0.2938, 0.0479, 0.5726], ["C", "2i", 0.277, 0.9367, 0.0866], ["C", "2i", 0.4037, 0.208, 0.0801], ["C", "2i", 0.4457, 0.7015, 0.6596], ["C", "2i", 0.4434, 0.1808, 0.2055], ["H", "2i", 0.0371, 0.7242, 0.4937], ["H", "2i", 0.034, 0.397, 0.4235], ["H", "2i", 0.145, 0.2588, 0.4368], ["H", "2i", 0.1548, 0.0355, 0.5754], ["H", "2i", 0.1949, 0.6232, 0.3283], ["H", "2i", 0.2121, 0.4156, 0.1322], ["H", "2i", 0.2491, 0.109, 0.8536], ["H", "2i", 0.3413, 0.1475, 0.5541], ["H", "2i", 0.3893, 0.0495, 0.6704], ["H", "2i", 0.4603, 0.3169, 0.0834], ["O", "2i", 0.0634, 0.2373, 0.177], ["O", "2i", 0.0776, 0.9637, 0.3004], ["O", "2i", 0.1254, 0.8195, 0.7096], ["O", "2i", 0.2973, 0.921, 0.4606], ["N", "2i", 0.2495, 0.6795, 0.993], ["N", "2i", 0.2816, 0.3467, 0.8043], ["N", "2i", 0.3557, 0.6054, 0.5519], ["N", "2i", 0.3848, 0.0479, 0.209]], "relaxed_in": "r²SCAN+rVV10", "starting_structure": "a measured one from the Crystallography Open Database"}, "values": {"r²SCAN_gap_without_the_coupling_eV": 3.31, "r²SCAN_gap_with_the_coupling_eV": 3.31, "valence_top_at": "zone-boundary point k = (0.5, 0, −0.5)", "conduction_bottom_at": "zone-boundary point k = (0.5, 0, 0)", "valence_spin_splitting_meV": 0, "valence_spin_splitting_coefficient_α_eV_Å": 0, "conduction_spin_splitting_meV": 0, "conduction_spin_splitting_coefficient_α_eV_Å": 0}, "ground_state": {"method": "r²SCAN+rVV10", "program": "dft", "energy_above_hull_meV_per_atom": 319, "magnetic_order": "none"}, "notes_on_the_results": {"notes": ["Without the coupling, neither edge is a threefold level that lies clear of the other bands, so no split-off energy is given.", "The remaining notes are on the crystal's structure and ground state.", "Its volume ends 9% smaller than in the measured structure from which it began. The calculation leaves out thermal and zero-point expansion."]}, "run_times": {"this_property": ["r²SCAN single point, 2 runs (68 atoms): 18 s (18 k-points) and 39 s (72 k-points) on 16 vCPUs (Intel Xeon).", "r²SCAN single point with band energies, 3 runs (68 atoms, 18 k-points): from 34 s (bands at 45 k-points) to 73 s (bands at 77 k-points) on 16 vCPUs (Intel Xeon), summing to 2.4 min.", "r²SCAN+SOC single point with band energies (68 atoms, 18 k-points, with a search for the band edges over many further k-points): 91 s on 16 vCPUs (Intel Xeon).", "Together these used 78 vCPU-minutes."]}}